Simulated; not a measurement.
{"formula": "Y3Mg3CuAgGa", "space_group": "P-6", "property": "Bader charges", "method": {"name": "r²SCAN, with Bader's analysis of the density", "program": "our DFT code", "known_error": "In our tests on over 100 crystals, our DFT code's and VASP's mean charges of an element differed by 0.01 e in the median, and by about 0.3 e at most, in perchlorates, where our DFT code's match a calculation with all the electrons."}, "notes": ["A Bader charge is not an oxidation state: in a salt it's usually smaller, and in an alloy it also counts how the atoms share the space.", "Our own script averages the atoms' charges, and gives any maximum of the density on a bond between two like atoms of a non-metal or metalloid to those atoms.", "Electrons between the atoms, as in an electride, count as an atom's unless the density has a maximum there."], "structure": {"cell": {"a": 7.364, "c": 4.308}, "sites": [["Y", "3j", 0.4152, 0.0096, 0], ["Mg", "3k", 0.2392, 0.2384, 0.5], ["Cu", "1a", 0, 0, 0], ["Ag", "1d", "1/3", "2/3", 0.5], ["Ga", "1f", "2/3", "1/3", 0.5]], "relaxed_in": "r²SCAN", "starting_structure": "a calculated one from the Open Quantum Materials Database"}, "values": {"mean_charges_e": {"Y": 1.53, "Mg": 1.26, "Cu": -3.18, "Ag": -2.43, "Ga": -2.75}, "mean_basin_volumes_Å3": {"Y": 18.3, "Mg": 9.1, "Cu": 41.8, "Ag": 39.2, "Ga": 39.0}}, "ground_state": {"method": "r²SCAN", "program": "our DFT code", "energy_above_hull_meV_per_atom": 13, "magnetic_order": "none"}, "run_times": {"this_property": ["Our DFT code, r²SCAN single point with Bader charges (9 atoms, 588 k-points): 25 s on 4 vCPUs (AMD EPYC)."]}}